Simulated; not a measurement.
{"series": "O on C's site in different crystals, at a charge of +2, as a scatterer of heat", "what_changes": "the host, in order of its own conductivity", "about": "These values are gathered from the members' own records, and the series may have further members that aren't given here. A pair of members is compared in the methods that have both. The methods disagree on it if two put it in opposite orders, each by more than any stated margin, and it's otherwise too close to tell if one is within that margin. Signs are counted likewise. A percentage is null where the mean size is within the margin. Agreement between methods doesn't show that they're right.", "quantities": [{"quantity": "the thermal resistivity that 1e20 defects per cm³ add at 300 K, in m K/kW", "methods_and_checks": ["Each value is from VASP's force constants in that method, our T-matrix for one defect, and phono3py's Boltzmann equation, with our own sum over the three lowest branches. HSE06 and PBEsol take part of their force constants from r²SCAN, so the three aren't independent. Scattering by free carriers is left out, and for dopants that give them the measured added resistivity is typically four times r²SCAN's. For other impurities r²SCAN's is typically off by a factor of 1.6, either way. Both missed our pass mark of 1.5. Defects nearly always lower the conductivity, so the tally of signs says little here."], "members": [{"member": "4H-SiC", "note": "It's at 2b (0.3333, 0.6667, 0.4381).", "r²SCAN": 1.95, "HSE06": 1.85, "PBEsol": 1.83}, {"member": "3C-SiC", "r²SCAN": 1.65, "HSE06": 1.63, "PBEsol": 1.67}, {"member": "diamond", "r²SCAN": 1.04, "HSE06": 0.85, "PBEsol": 0.989}], "agreement": {"all methods": {"on_each_member's_sign": {"agree": 3, "disagree": 0}, "on_each_pair's_order": {"agree": 3, "disagree": 0}}, "HSE06 against r²SCAN": {"on_each_member's_sign": {"agree": 3, "disagree": 0}, "on_each_pair's_order": {"agree": 3, "disagree": 0}, "mean_difference": -0.103, "mean_absolute_difference_as_percent_of_the_mean_size": 6.7, "mean_absolute_difference_in_changes_between_members_as_percent_of_their_mean_size": 18.7}, "PBEsol against r²SCAN": {"on_each_member's_sign": {"agree": 3, "disagree": 0}, "on_each_pair's_order": {"agree": 3, "disagree": 0}, "mean_difference": -0.0503, "mean_absolute_difference_as_percent_of_the_mean_size": 4.1, "mean_absolute_difference_in_changes_between_members_as_percent_of_their_mean_size": 15.4}}}, {"quantity": "the fall in the conductivity, as a mean over directions, at 300 K with 1e20 defects per cm³, in per cent", "methods_and_checks": ["Each value is from VASP's force constants in that method, our T-matrix for one defect, and phono3py's Boltzmann equation, with our own sum over the three lowest branches. HSE06 and PBEsol take part of their force constants from r²SCAN, so the three aren't independent. Scattering by free carriers is left out, and for dopants that give them the measured added resistivity is typically four times r²SCAN's. For other impurities r²SCAN's is typically off by a factor of 1.6, either way. Both missed our pass mark of 1.5. Defects nearly always lower the conductivity, so the tally of signs says little here."], "members": [{"member": "4H-SiC", "note": "It's at 2b (0.3333, 0.6667, 0.4381).", "r²SCAN": 44.5, "HSE06": 45.6, "PBEsol": 43.2}, {"member": "3C-SiC", "r²SCAN": 44.0, "HSE06": 45.7, "PBEsol": 43.5}, {"member": "diamond", "r²SCAN": 70.1, "HSE06": 68.1, "PBEsol": 68.7}], "agreement": {"margin": 1.0, "all methods": {"on_each_member's_sign": {"agree": 3, "disagree": 0}, "on_each_pair's_order": {"agree": 2, "disagree": 0, "too_close_to_tell": 1}}, "HSE06 against r²SCAN": {"on_each_member's_sign": {"agree": 3, "disagree": 0}, "on_each_pair's_order": {"agree": 2, "disagree": 0, "too_close_to_tell": 1}, "mean_difference": 0.267, "mean_absolute_difference_as_percent_of_the_mean_size": 3.0, "mean_absolute_difference_in_changes_between_members_as_percent_of_their_mean_size": 14.2}, "PBEsol against r²SCAN": {"on_each_member's_sign": {"agree": 3, "disagree": 0}, "on_each_pair's_order": {"agree": 2, "disagree": 0, "too_close_to_tell": 1}, "mean_difference": -1.07, "mean_absolute_difference_as_percent_of_the_mean_size": 2.0, "mean_absolute_difference_in_changes_between_members_as_percent_of_their_mean_size": 3.4}}}, {"quantity": "the guest's mean stiffness against being moved alone, as a change in per cent from that of the atom that it replaces", "methods_and_checks": ["Each value is from VASP's force constants in that method, our T-matrix for one defect, and phono3py's Boltzmann equation, with our own sum over the three lowest branches. HSE06 and PBEsol take part of their force constants from r²SCAN, so the three aren't independent. Scattering by free carriers is left out, and for dopants that give them the measured added resistivity is typically four times r²SCAN's. For other impurities r²SCAN's is typically off by a factor of 1.6, either way. Both missed our pass mark of 1.5."], "members": [{"member": "4H-SiC", "note": "It's at 2b (0.3333, 0.6667, 0.4381).", "r²SCAN": -67.0, "HSE06": -66.0, "PBEsol": -67.0}, {"member": "3C-SiC", "r²SCAN": -67.0, "HSE06": -66.0, "PBEsol": -67.0}, {"member": "diamond", "r²SCAN": -64.0, "HSE06": -61.0, "PBEsol": -64.0}], "agreement": {"margin": 2.0, "all methods": {"on_each_member's_sign": {"agree": 3, "disagree": 0}, "on_each_pair's_order": {"agree": 2, "disagree": 0, "too_close_to_tell": 1}}, "HSE06 against r²SCAN": {"on_each_member's_sign": {"agree": 3, "disagree": 0}, "on_each_pair's_order": {"agree": 2, "disagree": 0, "too_close_to_tell": 1}, "mean_difference": 1.67, "mean_absolute_difference_as_percent_of_the_mean_size": 2.5, "mean_absolute_difference_in_changes_between_members_as_percent_of_their_mean_size": null}, "PBEsol against r²SCAN": {"on_each_member's_sign": {"agree": 3, "disagree": 0}, "on_each_pair's_order": {"agree": 2, "disagree": 0, "too_close_to_tell": 1}, "mean_difference": 0.0, "mean_absolute_difference_as_percent_of_the_mean_size": 0.0, "mean_absolute_difference_in_changes_between_members_as_percent_of_their_mean_size": null}}}]}